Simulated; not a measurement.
{"material": "amorphous C₅₆Si₂₆H₁₈ at 2.434 g/cm³", "nominal_atomic_percent": {"C": 56.0, "H": 18.0, "Si": 26.0}, "how_its_cells_were_made": "Learned potentials (NEPs) cooled 6 melts of about 112 atoms (starting temperature 3900 to 4000 K) at 8.5 to 35 K/ps, at the stated density. Of several coolings of each, the amorphous one of lowest energy was annealed by the learned potential PET-MAD. The amorphous ones were 4 from NEP89 and 2 from the NEP fitted to PBEsol. VASP, in r²SCAN+rVV10 without spin, then relaxed each glass's atoms at 0 K. Springs hindered gas molecules from forming while it was hot. The density is an input. So fast a quench leaves far more dangling bonds than a real film has, and the composition may really crystallise or unmix.", "cell": "Number 3 of 6. One cell's values scatter about the glass's.", "atoms_in_the_cell": {"C": 62, "H": 20, "Si": 29}, "structure": {"method": "A learned potential's quench, last relaxed in r²SCAN+rVV10 by our DFT code.", "cubic_cell_side_angstrom": 10.252, "positions_angstrom": {"C": [[9.96, 3.11, 6.08], [8.62, 4.0, 2.18], [5.57, 5.58, 7.16], [8.77, 0.96, 6.32], [1.27, 5.08, 2.01], [3.58, 7.98, 8.72], [6.79, 4.95, 5.15], [1.46, 6.4, 4.86], [6.12, 9.48, 7.94], [3.17, 1.32, 4.46], [7.4, 6.14, 8.85], [8.28, 5.09, 8.75], [3.84, 7.0, 4.49], [8.56, 4.23, 9.88], [1.34, 9.59, 2.72], [0.04, 10.16, 1.99], [2.33, 1.37, 6.75], [2.67, 6.04, 3.99], [1.43, 7.88, 0.33], [0.84, 3.98, 5.67], [6.53, 7.58, 2.4], [8.93, 2.51, 2.19], [5.79, 7.87, 1.29], [1.75, 2.93, 9.43], [8.46, 4.8, 0.96], [8.98, 4.82, 7.56], [7.05, 6.3, 4.63], [6.26, 7.64, 0.02], [8.74, 2.89, 9.53], [7.28, 0.59, 0.33], [2.49, 5.27, 6.83], [7.27, 6.67, 10.14], [9.17, 8.77, 4.33], [5.13, 4.99, 2.5], [8.35, 1.29, 7.63], [4.33, 8.03, 1.53], [8.22, 4.61, 3.35], [2.01, 3.31, 5.51], [1.18, 5.45, 6.06], [0.04, 0.32, 0.45], [0.61, 1.23, 4.77], [2.95, 0.14, 9.97], [3.59, 4.94, 0.23], [6.46, 6.65, 7.75], [1.86, 2.11, 1.86], [7.98, 6.13, 1.01], [3.13, 8.19, 4.94], [9.25, 3.52, 7.24], [3.14, 3.92, 6.31], [1.73, 7.91, 5.25], [7.55, 4.02, 4.47], [5.32, 3.62, 1.96], [4.55, 3.83, 5.65], [8.81, 2.53, 8.15], [2.01, 1.84, 5.31], [2.79, 0.1, 6.84], [7.86, 6.94, 2.25], [5.47, 2.46, 2.7], [5.64, 4.75, 6.05], [9.81, 1.77, 5.7], [2.23, 6.21, 2.53], [8.09, 6.07, 3.49]], "H": [[4.72, 5.38, 7.81], [0.78, 4.57, 2.84], [5.05, 4.96, 3.59], [3.17, 5.27, 9.54], [1.39, 6.9, 10.09], [4.23, 6.5, 5.41], [8.16, 2.03, 2.82], [6.08, 5.47, 2.26], [2.96, 5.0, 4.14], [5.44, 9.85, 7.17], [7.49, 9.77, 0.49], [1.55, 8.07, 6.33], [0.78, 3.22, 9.0], [10.08, 9.1, 6.84], [0.45, 5.52, 1.42], [3.12, 6.14, 6.74], [2.27, 5.18, 7.9], [0.59, 6.32, 4.2], [3.12, 7.01, 8.55], [7.51, 2.96, 4.68]], "Si": [[8.01, 9.75, 5.39], [3.17, 8.57, 0.21], [2.73, 0.71, 2.76], [0.46, 9.11, 9.56], [8.78, 7.05, 4.98], [7.33, 8.27, 7.1], [8.83, 1.55, 0.54], [3.86, 6.13, 1.65], [9.48, 8.21, 7.89], [5.83, 9.69, 4.6], [4.83, 3.56, 0.15], [2.51, 9.49, 8.36], [3.7, 9.92, 5.31], [9.28, 8.43, 2.5], [0.24, 1.67, 2.84], [2.94, 2.7, 7.92], [0.67, 9.46, 4.49], [5.72, 7.45, 4.04], [1.6, 1.32, 0.19], [5.34, 2.53, 8.35], [4.57, 9.6, 2.56], [2.16, 3.77, 0.89], [9.87, 6.2, 6.82], [5.82, 0.95, 1.52], [4.37, 1.29, 10.07], [5.41, 7.97, 8.71], [6.85, 0.73, 8.7], [1.21, 7.77, 2.13], [4.69, 2.47, 4.43]]}}, "density": {"method": "It's an input.", "g_per_cm3": 2.43}, "pressure": {"method": "The static pressure at that density, in r²SCAN+rVV10 by our DFT code.", "known_error": "It was within 1.5 GPa of VASP's in 19 films. It depends on the quench, and isn't a prediction of a deposited film's stress.", "gpa": 2.8}, "thermal_conductivity": {"method": "Calculated by the harmonic theory of Allen and Feldman, in r²SCAN+rVV10 without spin, by our plane-wave PAW DFT code. That relaxed the cell's atoms again at its volume, to 0.003 eV/Å, and found its force constants by perturbation theory, at 500 eV and the k-point (¼, ¼, ¼). They were interpolated to 4×4×4 wavevectors. The long-ranged forces of the Born charges are left out in this cell, where the filled and empty levels at that k-point, which may be a defect's, lie within 0.5 eV, and the levels there are smeared by 0.05 eV. A mode's diffusivity sums its couplings to the others by the heat flux, and we gave that sum's delta function a Gaussian's standard deviation of 2.1 meV, which is four spacings of the lower half of the modes. The modes have Bose–Einstein statistics, and the structure is frozen at every temperature. Anharmonicity, the long free paths of sound waves, any electrons' heat and a film's interfaces are left out.", "known_error": "It failed its check, and can read far too low. For 17 films of silicon nitride, silicon and carbon at room temperature, it gave a median 0.7 of the measured value, and 0.4 to 1.0 for eight in ten. It told them apart no better than one constant does. Hydrogenated silicon came out at a third of the measured value, and a bulk diamond-like carbon at under a tenth. Three carbon films read 0.8 to 1.5 at room temperature, and 0.4 to 0.9 at 100 K.", "cautions": ["Some of these results are doubtful; see the notes after them."], "at_300_k_w_per_m_k": 0.994, "along_x_y_and_z_at_300_k_w_per_m_k": [0.883, 1.04, 1.06], "by_temperature_w_per_m_k": {"100 K": 0.4, "150 K": 0.622, "200 K": 0.787, "250 K": 0.906, "300 K": 0.994, "400 K": 1.11, "500 K": 1.18, "600 K": 1.22}, "notes_on_the_results": {"cautions": ["In this cell, halving or doubling the Gaussian changes the value at 100 K by 19%."]}}, "run_times": ["r²SCAN+rVV10 relaxation, perturbation theory and Allen–Feldman sums in our DFT code (111 atoms): 456 s on 16 vCPUs (AMD EPYC)."]}